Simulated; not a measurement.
{"formula": "Ca2AgAu7", "space_group": "P-4m2", "property": "plasma frequency and Fermi velocity", "method": {"name": "r²SCAN", "program": "The DFT code and BoltzTraP2 26.3.1", "known_error": "In our tests on 28 metals, its plasma frequencies missed the measured ones by 13% in the median and were mostly too high, most of all in the magnets Fe and FeSn, at 1.7 and 2.6 times the measured."}, "notes": ["BoltzTraP2 interpolated the bands from 243 irreducible k-points. The sums over the Fermi surface are at 300 K, without spin–orbit coupling. The plasma frequency is Drude's, unscreened. All electrons are taken to have one mean free path λ, which isn't calculated. Correlations that make electrons heavier are left out."], "values": {"plasma_frequency_eV": 4.78, "rms_fermi_velocity_1e5_m_per_s": 6.9, "resistivity_times_mean_free_path_1e-16_ohm_m2": 17.0, "lowest_plasma_frequency_eV": 4.15, "highest_plasma_frequency_eV": 5.84, "resistivity_times_mean_free_path_along_best_axis_1e-16_ohm_m2": 10.6, "resistivity_times_mean_free_path_along_worst_axis_1e-16_ohm_m2": 24.3}, "structure": {"cell": {"a": 3.983, "c": 13.367}, "sites": [["Ca", "2g", 0, 0.5, 0.2515], ["Ag", "1a", 0, 0, 0], ["Au", "1b", 0.5, 0.5, 0], ["Au", "1c", 0.5, 0.5, 0.5], ["Au", "1d", 0, 0, 0.5], ["Au", "2g", 0, 0.5, 0.6509], ["Au", "2g", 0, 0.5, 0.8504]], "relaxed_in": "r²SCAN", "starting_structure": "a calculated one from the Alexandria database"}, "ground_state": {"method": "r²SCAN", "program": "dft", "energy_above_hull_meV_per_atom": 61, "magnetic_order": "none"}, "notes_on_the_results": {"notes": ["The plasma frequency is 4.15 eV in the ab plane and 5.84 along c, with a root mean square of 4.78. On their own k-mesh, these sums have 0.39 states per eV and atom at the Fermi level.", "The resistivity times λ is 24.3 × 10⁻¹⁶ Ω m² in the ab plane and 10.6 along c, with a harmonic mean of 17.0."]}, "run_times": {"this_property": ["r²SCAN single point with band energies (10 atoms, 196 k-points, bands at 50 k-points): 46 s on 4 vCPUs (Intel Xeon).", "r²SCAN single point with band energies, 4 runs (10 atoms, 196 k-points): from 31 s (bands at 110 k-points) to 58 s (bands at 320 k-points) on 16 vCPUs (Intel Xeon), summing to 2.9 min.", "BoltzTraP2, band interpolation and Boltzmann transport, 3 runs (10 atoms, 7 bands): from 11 s (243 irreducible k-points) to 17 s (110 irreducible k-points) on 4 vCPUs (Intel Xeon), summing to 44 s.", "Together these used 53 vCPU-minutes."]}}